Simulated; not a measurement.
{"material": "amorphous As₂₃Ag₂₁Ge₉Se₄₇", "family": "selector and phase-change alloys", "design": {"base": "Se", "second": "As", "second_percent": 23, "third": "Ge", "third_percent": 9, "fourth": "Ag", "fourth_percent": 21}, "nominal_atomic_percent": {"Ag": 21.0, "As": 23.0, "Ge": 9.0, "Se": 47.0}, "method": "One cell of this glass, which learned potentials quenched from the melt and DFT then relaxed. One cell's values scatter about the glass's. The melts were cooled under a load, which was chosen to bring six trial glasses near their measured densities. So fast a quench leaves more disorder than a real glass has, and the composition may really crystallise or unmix. VASP then calculated the cells in r²SCAN+rVV10 at one k-point, without spin. A cell counts as relaxed if no force is over 0.15 eV/Å. A learned potential proposes how the ions follow a strain or a field, and directions in which it slides are pinned. That can leave one cell's modulus a fifth too high. The moduli are Voigt's averages, an upper bound. Neighbours are counted within 0.4 Å of the sum of their covalent radii but not across four-membered rings, and their means are over the atoms. The mean bond length averages each kind of bond's median. The formation energy is from the elements' crystals and molecules, whose runs had their own cutoff and k-meshes, with no correction. The electrons' responses are plain r²SCAN's. The spectrum is of independent electrons on a finer mesh, with the empty bands raised by HSE06's shift. Tauc's line is fitted where α is 100,000 to 400,000 per cm. The index is at 1550 nm, from that spectrum alone. The index leaves out the defects' absorption, below the Tauc gap or under 0.25 eV in r²SCAN. A nearly gapless cell's index can be a fifth from the others'.", "check_against_measurements": {"summary": "Against measurements on chalcogenide films and glasses, this method's mean error, and its root-mean-square error in a change, were: density 3% low and 4% (32 cases, and 1 with no value); Young's modulus 14% low and 20% (32 cases); index 7% high and 11% (18 cases); dielectric constant κ 4% high and 24% (8 cases, and 2 with no value); Tauc gap 22% low and 29% (27 cases). Over amorphous materials of all sorts, they were 1% high and 2% for 50 bond lengths, and 1% high and 13% for 53 coordination numbers. Between like materials the Tauc gap did no better than predicting no change. There were too few cases to judge dielectric constant κ. No formation energy or thermal conductivity was compared.", "properties": {"density": {"bar": "met", "least_change_taken_as_resolved": "10%"}, "Young's modulus": {"bar": "missed, with an error in a change of 20%, against a bar of 13% and 44% for predicting no change", "least_change_taken_as_resolved": "22%"}, "refractive index": {"bar": "missed, with an error in a change of 11%, against a bar of 3.5% and 22% for predicting no change", "least_change_taken_as_resolved": "13%"}, "mean bond length": {"bar": "missed, with an error in a change of 2.7% among films, against a bar of 2% and 22% for predicting no change", "least_change_taken_as_resolved": "4%"}, "mean coordination number": {"bar": "missed, with an error in a change of 13% (15% among films), against a bar of 10% and 69% for predicting no change", "least_change_taken_as_resolved": "17%"}}, "failed": {"Tauc gap, between like materials": "an error in a change of 29%, against a bar of 9% and 24% for predicting no change"}}, "atoms_in_the_cell": {"Ag": 21, "As": 23, "Ge": 9, "Se": 47}, "density_g_per_cm3": 5.571, "youngs_modulus_gpa": 31.089, "mean_coordination": 3.62, "mean_bond_length_angstrom": 2.573, "formation_energy_ev_per_atom": -0.075, "bulk_modulus_gpa": 29.619, "shear_modulus_gpa": 11.731, "failures": [], "structure_from_the_learned_potential": {"cubic_cell_side_angstrom": 13.478, "positions_angstrom": {"Ag": [[1.861, 6.358, 5.883], [9.788, 8.632, 3.573], [12.059, 12.388, 1.603], [10.203, 3.567, 6.629], [0.302, 12.29, 11.1], [4.556, 7.594, 8.627], [9.392, 4.424, 10.975], [8.465, 12.32, 3.15], [1.199, 4.509, 1.444], [2.922, 4.385, 3.797], [6.161, 12.184, 5.008], [0.505, 4.961, 12.035], [12.765, 5.945, 8.283], [10.041, 4.642, 2.684], [8.358, 6.951, 9.51], [0.296, 1.738, 5.457], [8.9, 0.555, 7.973], [13.075, 7.894, 10.548], [6.009, 6.127, 1.988], [5.831, 9.145, 1.937], [3.701, 7.601, 0.657]], "As": [[4.686, 6.939, 5.28], [6.716, 9.199, 11.022], [9.868, 13.376, 10.428], [7.695, 6.651, 0.13], [12.385, 2.207, 9.523], [1.037, 10.747, 8.899], [0.643, 8.969, 7.175], [4.443, 3.916, 12.326], [9.748, 10.284, 12.926], [1.586, 11.186, 1.452], [1.773, 12.94, 6.053], [5.845, 11.478, 11.515], [4.091, 1.734, 6.535], [5.764, 0.621, 1.02], [9.577, 6.172, 5.973], [8.089, 0.272, 12.158], [1.339, 1.539, 9.02], [12.351, 5.026, 4.275], [11.949, 0.807, 11.546], [11.617, 11.557, 5.698], [7.444, 9.138, 13.343], [9.993, 0.907, 3.721], [7.427, 10.738, 8.293]], "Ge": [[13.29, 8.626, 0.527], [3.048, 3.31, 9.162], [3.483, 10.459, 11.305], [10.105, 6.553, 13.155], [10.979, 2.25, 13.4], [6.61, 3.435, 8.223], [3.744, 1.385, 4.116], [6.759, 8.309, 5.747], [2.777, 1.995, 12.657]], "Se": [[6.433, 5.746, 8.01], [12.052, 8.539, 8.272], [8.837, 8.208, 7.085], [1.919, 7.227, 8.301], [11.24, 7.799, 1.401], [11.661, 7.133, 5.208], [0.417, 11.388, 4.857], [5.407, 4.954, 4.235], [12.804, 4.011, 6.43], [2.998, 5.09, 10.735], [8.308, 12.061, 6.511], [12.044, 4.428, 10.326], [8.862, 2.982, 8.795], [3.809, 5.021, 0.839], [1.69, 2.061, 3.298], [3.901, 8.286, 3.504], [3.451, 0.195, 0.557], [10.437, 7.607, 11.117], [10.845, 11.005, 3.472], [4.567, 8.163, 11.274], [6.418, 2.088, 6.257], [9.971, 10.981, 10.619], [1.142, 7.472, 12.506], [9.016, 2.907, 4.314], [8.448, 6.379, 3.864], [3.513, 10.211, 0.341], [12.787, 12.365, 8.533], [7.086, 5.657, 11.576], [11.369, 0.536, 5.725], [2.904, 11.819, 7.864], [7.404, 9.75, 3.983], [5.159, 2.28, 9.755], [3.577, 12.449, 4.4], [0.866, 6.12, 3.492], [5.462, 9.726, 7.227], [6.069, 12.065, 2.169], [6.244, 12.519, 9.379], [11.371, 4.613, 0.494], [13.213, 10.972, 13.243], [11.844, 1.442, 2.081], [0.611, 2.611, 13.275], [9.318, 12.483, 0.36], [3.296, 3.992, 6.889], [5.682, 2.082, 2.928], [2.431, 0.399, 10.835], [0.875, 9.159, 2.555], [8.629, 2.424, 13.105]]}}, "structure_relaxed_by_dft": {"cubic_cell_side_angstrom": 13.554, "positions_angstrom": {"Ag": [[1.899, 7.037, 5.272], [10.004, 8.298, 4.043], [11.981, 12.201, 1.66], [10.296, 3.222, 6.719], [0.306, 12.447, 11.242], [4.015, 8.784, 8.211], [9.604, 4.986, 10.496], [8.572, 12.089, 3.297], [1.319, 4.32, 1.473], [2.843, 4.599, 3.93], [6.514, 12.893, 5.103], [0.641, 4.758, 12.176], [12.457, 6.045, 8.156], [10.059, 4.556, 2.792], [8.136, 7.345, 9.672], [0.816, 1.861, 6.139], [9.721, 0.553, 7.907], [13.132, 8.112, 10.629], [6.075, 6.1, 1.993], [5.461, 8.982, 2.039], [3.528, 7.585, 0.189]], "As": [[4.864, 7.101, 5.627], [6.701, 9.271, 10.919], [9.97, 13.435, 10.564], [7.595, 6.72, 0.079], [12.503, 2.228, 9.595], [0.856, 10.646, 8.958], [0.241, 9.119, 7.094], [4.505, 3.941, 12.424], [9.633, 10.262, 13.032], [1.696, 11.081, 1.451], [1.865, 12.963, 6.161], [5.927, 11.584, 11.521], [4.15, 1.9, 6.553], [5.806, 0.512, 1.158], [9.201, 5.884, 6.555], [8.144, 0.21, 12.255], [1.378, 1.642, 9.026], [12.288, 4.92, 4.359], [12.048, 0.83, 11.661], [11.912, 11.595, 5.759], [7.259, 9.225, 13.317], [10.15, 0.705, 3.705], [7.525, 10.942, 8.257]], "Ge": [[13.29, 8.583, 0.558], [3.134, 3.416, 9.186], [3.519, 10.694, 11.325], [10.07, 6.533, 13.374], [10.999, 2.237, 13.502], [6.862, 3.256, 8.187], [3.707, 1.467, 4.166], [6.895, 8.506, 5.599], [2.85, 1.936, 12.714]], "Se": [[6.855, 5.576, 7.778], [11.906, 8.597, 8.497], [8.813, 8.249, 7.131], [1.779, 7.416, 7.818], [11.176, 7.921, 1.455], [11.647, 6.911, 5.543], [0.549, 11.607, 4.707], [5.334, 5.192, 4.278], [12.838, 3.976, 6.561], [3.053, 5.134, 10.847], [8.601, 12.227, 6.567], [12.325, 4.486, 10.324], [9.024, 2.831, 9.042], [3.801, 5.137, 0.818], [1.583, 2.194, 3.608], [3.855, 8.672, 4.135], [3.551, 0.022, 0.429], [10.487, 7.462, 11.278], [10.944, 10.801, 3.664], [4.461, 8.382, 10.824], [6.495, 2.135, 6.101], [10.043, 11.033, 10.751], [0.957, 7.35, 12.562], [9.101, 2.684, 4.366], [8.494, 6.166, 4.207], [3.648, 10.153, 0.296], [12.83, 12.431, 8.702], [7.061, 5.713, 11.58], [11.605, 0.489, 5.675], [2.842, 11.651, 7.963], [7.687, 9.386, 3.497], [5.274, 2.383, 9.754], [3.758, 12.626, 4.583], [0.594, 6.015, 3.298], [5.681, 10.243, 6.791], [6.035, 12.144, 2.533], [6.315, 12.689, 9.382], [11.402, 4.593, 0.589], [13.358, 10.96, 13.36], [11.945, 1.285, 2.044], [0.666, 2.471, 13.416], [9.253, 12.429, 0.449], [3.306, 4.152, 6.91], [5.466, 2.259, 2.758], [2.462, 0.403, 10.816], [0.976, 9.015, 2.52], [8.64, 2.317, 13.322]]}}, "run_times": ["melt and quench on the learned potential PET-MAD-S 1.6 (with VASP's single points, to correct its pressure), 6 runs (100 atoms): 5,375 to 5,990 s each on 4 vCPUs (AMD EPYC).", "r²SCAN+rVV10 relaxation in VASP, 6 runs (100 atoms): 526 to 3,872 s each on 16 vCPUs (AMD EPYC, Intel Xeon).", "r²SCAN response to a field in VASP, 2 runs (100 atoms): 3,177 to 3,743 s each on 16 vCPUs (Intel Xeon).", "r²SCAN+rVV10 force constants in VASP, 2 runs (100 atoms): 864 to 915 s each on 16 vCPUs (AMD EPYC).", "r²SCAN+rVV10 elastic constants in VASP, 6 runs (100 atoms): 845 to 2,249 s each on 16 vCPUs (AMD EPYC, Intel Xeon).", "HSE06 levels in VASP, 4 runs (100 atoms): 163 to 311 s each on 16 vCPUs (AMD EPYC, Intel Xeon).", "r²SCAN optical spectrum in VASP, 4 runs (100 atoms): 635 to 1,303 s each on 16 vCPUs (AMD EPYC).", "r²SCAN response to a field in VASP, with no result, 2 runs: 135 to 150 s each on 16 vCPUs (AMD EPYC, Intel Xeon)."]}